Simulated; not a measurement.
{"formula": "Ag3Ga", "space_group": "Pmmn", "property": "electric field gradients and quadrupole couplings", "method": {"name": "r²SCAN", "program": "dft", "known_error": "In our tests on 74 crystals, 83 quadrupole couplings of various elements lay typically 10% from the measured ones, and within 25% four times in five, though small ones can be far off."}, "notes": ["The gradients are for atoms at rest. Vzz is the tensor's principal value of largest size. A coupling is the size of eQVzz/h, for the isotope's tabulated quadrupole moment Q (Stone, IAEA, INDC(NDS)-0833, 2021). A site's number counts its element's sites in the structure's order."], "caution": "Some of these results are doubtful; see the notes after them.", "values": {"sites": {"Ag1": {"Vzz_1e21_V_per_m2": -1.41, "asymmetry": 0.62}, "Ag2": {"Vzz_1e21_V_per_m2": -0.55, "asymmetry": 0.98}, "Ga": {"Vzz_1e21_V_per_m2": -1.02, "asymmetry": 0.55, "Vzz_axis": "along a", "isotope": "69Ga", "quadrupole_coupling_size_MHz": 4.21, "highest_NQR_line_MHz": 2.21}}}, "structure": {"origin_choice": 2, "cell": {"a": 4.669, "b": 5.772, "c": 5.019}, "sites": [["Ag", "2a", 0.25, 0.25, 0.1567], ["Ag", "4e", 0.25, 0.0009, 0.6661], ["Ga", "2b", 0.25, 0.75, 0.1756]], "relaxed_in": "r²SCAN", "starting_structure": "a guess, made by putting other elements into a known structure and scaling its cell"}, "ground_state": {"method": "r²SCAN", "program": "dft", "energy_above_hull_meV_per_atom": 24, "magnetic_order": "none"}, "notes_on_the_results": {"notes": ["At Ga, a coarser mesh of k-points changes the gradient by 7%.", "By Löwdin's projections, Ga's p orbital along the axis of Vzz holds 0.93 electrons, and the two across it 0.90 each on average. These counts move charge from anions to cations, so they compare only between sites with like neighbours, and to about 0.03 electron. In our tests an imbalance of under 0.2 electron followed the gradient poorly.", "At Ag1 and Ag2, a coarser mesh of k-points may change the gradient by up to a quarter, or by 0.04 × 10²¹ V/m² where it is small.", "Where the asymmetry is near 1, Vzz's sign and axis say little.", "The remaining notes are on the crystal's structure and ground state.", "Another structure of this formula, one built by analogy with a form of Ag₃Al, in space group R3, lies 24 meV per atom below the crystal."]}, "run_times": {"this_property": ["r²SCAN single point with electric field gradients, 2 runs (8 atoms): 19 s (1,386 k-points) and 38 s (2,880 k-points) on 16 vCPUs (Intel Xeon).", "r²SCAN single point (8 atoms, 672 k-points): 48 s on 4 vCPUs (Intel Xeon).", "Together these used 18 vCPU-minutes."]}}